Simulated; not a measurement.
{"formula": "Ba4Sr3Mg", "space_group": "P4/mmm", "property": "Bader charges", "method": {"name": "r²SCAN, with Bader's analysis of the density", "program": "our DFT code", "known_error": "In our tests on over 100 crystals, our DFT code's and VASP's mean charges of an element differed by 0.01 e in the median, and by about 0.3 e at most, in perchlorates, where our DFT code's match a calculation with all the electrons."}, "notes": ["Sites are numbered by element in the order of the structure's list, and are given only where an element's atoms differ by 0.05 e or more.", "A Bader charge is not an oxidation state: in a salt it's usually smaller, and in an alloy it also counts how the atoms share the space.", "Our own script averages the atoms' charges, and gives any maximum of the density on a bond between two like atoms of a non-metal or metalloid to those atoms."], "caution": "Some of these results are doubtful; see the notes after them.", "values": {"mean_charges_e": null}, "structure": {"cell": {"a": 4.305, "c": 24.77}, "sites": [["Ba", "2g", 0, 0, 0.1369], ["Ba", "2g", 0, 0, 0.4115], ["Sr", "1c", 0.5, 0.5, 0], ["Sr", "2h", 0.5, 0.5, 0.2716], ["Mg", "1d", 0.5, 0.5, 0.5]], "relaxed_in": "r²SCAN", "starting_structure": "a calculated one from the Alexandria database"}, "ground_state": {"method": "r²SCAN", "program": "our DFT code", "energy_above_hull_meV_per_atom": 16, "magnetic_order": "ferrimagnetic", "kind_of_order_is_decided_in_this_method": false}, "notes_on_the_results": {"notes": ["A run for this analysis departs from the ground state's: a moment differs by 0.24 μB. So one of the two isn't converged, or they are in different states. For that reason its figures, which follow, don't count as the crystal's values.", "Bader charges, in e, as each element's mean: Ba +0.57, Sr −0.34 and Mg −1.27.", "Where an element's atoms differ, their charges by site are: Ba1 +0.40 and Ba2 +0.74.", "The atoms' regions have mean volumes, in Å³, of: Ba 48.8, Sr 69.8 and Mg 54.3.", "The remaining notes are on the crystal's structure and ground state.", "The magnetic order is undecided, since a rougher run with opposed spins, which are slight within the atomic spheres, ended near or below parallel spins and wasn't followed up. DFT often gives a metal weak moments that the real one lacks, so this one's may not be real."]}, "run_times": {"this_property": ["Our DFT code, r²SCAN single point with Bader charges, 2 runs (8 atoms, 196 k-points, spin-polarised): 2.5 to 3.2 min each on 4 vCPUs (AMD EPYC)."]}}